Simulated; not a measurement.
{"formula": "Cu3Zn4Al", "space_group": "C2/m", "property": "optical response and colour of a metal", "method": {"name": "r²SCAN", "program": "dft", "known_error": "In our tests on 21 metals, its reflectance near 633 nm missed the measured one by 4 percentage points in the median, but by 19 to 28 in copper, TiN and AuAl₂, and in an earlier test by 38 in VN."}, "notes": ["The spectrum is that of independent particles, without local fields or spin–orbit coupling. The free electrons' damping isn't calculated, but taken as 0.1 eV. The transitions between bands are smeared by 0.1 eV, and their lifetimes, which would smooth peaks and dips, are left out.", "A reflectance is a flat surface's at normal incidence, and the colour is that of its mirror reflection in daylight. They and ε are means over polarisations. The film is free-standing and has that mean ε, and the sunlight is AM1.5G. The sphere is far smaller than the wavelength, and a value for a range is a mean over photon energy.", "r²SCAN puts the filled d bands of Cu too high, so any transitions from them begin too low, in a true metal by some tenths of an eV.", "The lowest plasmon is taken as the first energy at which ε₁ rises through zero with an ε₂ under 2, or under 5 if that zero is sharp. The strongest peak of energy loss can lie far higher. Over 8 eV ε₁ often grazes zero, so the plasmon can be many eV wide, and another zero could have counted. Its energy hasn't been tested against measurement."], "structure": {"cell": {"a": 17.383, "b": 2.811, "c": 4.337, "beta": 102.87}, "sites": [["Cu", "2a", 0, 0, 0], ["Cu", "4i", 0.1235, 0, 0.5216], ["Zn", "4i", 0.2529, 0, 0.2553], ["Zn", "4i", 0.3768, 0, -0.0279], ["Al", "2d", 0, 0.5, 0.5]], "relaxed_in": "r²SCAN", "starting_structure": "a calculated one from the Alexandria database"}, "values": {"unscreened_plasma_energy_of_free_electrons_eV": 7.82, "least_unscreened_plasma_energy_over_polarisations_eV": 7.61, "polarisation_of_plasmon_and_onset": "none, as they are those of the mean ε", "lowest_plasmon_eV": 14.07, "interband_onset_eV": null, "reflectance_percent": {"450 nm": 71, "550 nm": 69, "633 nm": 66, "650 nm": 65}, "permittivity_at_633_nm": {"ε1": -9.3, "ε2": 35}, "interband_ε2": {"0.5 eV": 33, "0.75 eV": 15, "1 eV": 12, "1.25 eV": 12, "1.5 eV": 21, "2 eV": 33, "3 eV": 14, "5 eV": 5.4}, "plasmonic_quality_−ε1/ε2_at_633_nm": 0.27, "colour_CIELAB": {"L*": 86, "a*": -1, "b*": -2, "C*": 2}, "sunlight_absorbed_by_an_opaque_piece_percent": 27, "daylight_through_a_10_nm_film_percent": 13, "width_of_hyperbolic_range_eV": 0.0, "absorption_of_a_small_sphere_in_water_um2_per_um3": {"400 to 700 nm": 9.2, "700 to 1350 nm": 4.7}, "mean_interband_ε2_from_800_to_2500_nm": 16}, "ground_state": {"method": "r²SCAN", "program": "dft", "energy_above_hull_meV_per_atom": 37, "magnetic_order": "none"}, "notes_on_the_results": {"notes": ["The free electrons' plasma energy is 7.82 eV (8.0 nearly perpendicular to the bc plane, 7.8 along b and 7.6 at 6° from c). The mean ε₁ first rises through zero at 1.54 eV, but with an ε₂ of 26 that is too damped to count as a plasmon. The lowest zero that is sharp, or has little loss, is the plasmon at 14.07 eV.", "Up to 8 eV, the mean ε₂ of the transitions between bands has a local peak of 34 at 1.9 eV. It is already over 1 at 0.3 eV, the lowest energy that is looked at, so no onset is given. A clear window, in which it stays under 1 just above the plasmon, is looked for only where the plasmon lies under 5 eV.", "At 633 nm, by axis, ε is −21 + 43i nearly perpendicular to the ab plane, −6.3 + 31i at 3° from a and −0.12 + 30i along b. Depending on the polarisation, the reflectance runs from 60 to 74%, a contrast of 14 points.", "Between 0.5 and 5 eV, a small sphere of it in water absorbs with its most prominent peak at 1.46 eV, where its cross-section for each volume is 10 μm² per μm³ and ε is −6.5 + 8.5i for the polarisation that absorbs most. By 5 eV that cross-section has risen further, to 94. The sphere's plasmon needs ε₁ near −3.5 and a small ε₂.", "From 1.39 eV to 1.95 eV, ε₁ is negative for one polarisation and positive for another. But to count as hyperbolic it has to be larger in size than ε₂ in both, and no such range is 0.05 eV wide. Within that stretch it comes nearest at 1.73 eV, where ε is −7.9 + 48i nearly perpendicular to the ab plane and 3.7 + 23i along b."]}, "run_times": {"this_property": ["r²SCAN single point with independent-particle optics (8 atoms, 640 k-points, 320-point k-mesh for the optics, 89 bands, k·p interpolation between the k-points): 1.7 min on 4 vCPUs (AMD EPYC)."]}}